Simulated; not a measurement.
{"formula": "GdCd2", "space_group": "P6/mmm", "property": "electric field gradients and quadrupole couplings", "method": {"name": "r²SCAN", "program": "dft", "known_error": "In our tests on 74 crystals, none a known magnet or with a U, 83 quadrupole couplings lay typically 10% from the measured ones, but small ones can be far off, and in four salts with nearly degenerate d orbitals Fe's Mössbauer splittings were mostly 1.6 to 3 times too large."}, "notes": ["The gradients are for atoms at rest. Vzz is the tensor's principal value of largest size. A coupling is the size of eQVzz/h, for the isotope's tabulated quadrupole moment Q (Stone, IAEA, INDC(NDS)-0833, 2021).", "Spin–orbit coupling is left out, which can move the gradients at and beside Gd. In our tests it moved some heavy elements' by next to nothing, and Bi's in Bi₂Se₃ by over half.", "The gradient at Gd is less sure than the known error says: in our tests on three metals, Gd's was 0.4 to 1.6 times the measured one.", "The gradients are those of the magnetic state, whose order, uneven filling of the orbitals or slight distortion can give a site a gradient or an asymmetry that the structure's symmetry forbids. Where it makes a site's atoms differ, the largest is given. An NQR line leaves out the hyperfine field of that order, which would split it.", "The remaining notes are on the crystal's structure and ground state.", "r²SCAN can choose the wrong magnetic order in a metal."], "caution": "Some of these results are doubtful; see the notes after them.", "structure": {"cell": {"a": 4.962, "c": 3.464}, "sites": [["Gd", "1a", 0, 0, 0], ["Cd", "2d", "1/3", "2/3", 0.5]], "relaxed_in": "r²SCAN", "starting_structure": "a calculated one from the Materials Project"}, "values": {"sites": {"Gd": {"Vzz_1e21_V_per_m2": -6.25, "asymmetry": 0.0, "Vzz_axis": "along c (towards a neighbouring Gd)", "isotope": "155Gd", "quadrupole_coupling_size_MHz": 192, "highest_NQR_line_MHz": 95.9}, "Cd": {"Vzz_1e21_V_per_m2": 13.0, "asymmetry": 0.0}}}, "ground_state": {"method": "r²SCAN", "program": "dft", "energy_above_hull_meV_per_atom": 0, "magnetic_order": "ferromagnetic"}, "notes_on_the_results": {"notes": ["At Cd, a coarser mesh of k-points may change the gradient by up to a quarter, or by 0.04 × 10²¹ V/m² where it is small."]}, "run_times": {"this_property": ["r²SCAN single point with electric field gradients (3 atoms, 16,928 k-points, spin-polarised): 51 s on 16 vCPUs (AMD EPYC).", "r²SCAN single point with electric field gradients (3 atoms, 6,936 k-points, spin-polarised): 50 s on 4 vCPUs (AMD EPYC).", "Together these used 17 vCPU-minutes."]}}